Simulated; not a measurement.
{"formula": "KZn4(BO3)3", "space_group": "P2/c", "property": "the gap in a hybrid whose share of exact exchange follows the crystal's screening", "method": {"name": "a dielectric-dependent hybrid, starting from the crystal as relaxed in r²SCAN", "program": "dft", "run_in": "DD-r²SCANH with spin–orbit coupling", "in_general": "DD-r²SCANH is r²SCAN with a share 1/ε∞ of exact exchange at every range. Elements beyond Ni bring spin–orbit coupling, except beside some lanthanides. Zero-point motion, narrowing wide gaps by up to 1 eV, is omitted. Allowing for both, over 39 solids (Riemelmoser et al., 2026, Nat. Commun. 17, 8323) its mean error was 0.1 eV for gaps under 4.5 eV and 0.4 above. HSE06 rivals it only below 2 eV. The DFT code gives the permittivity and the levels, and our own scripts find the band edges among them.", "caveats": ["This hybrid has no fitted number, but its authors chose r²SCAN as its base by agreement with measured band gaps, and this crystal may have been among those compared."]}, "notes": ["The DFT code calculated the crystal as relaxed in r²SCAN, with no atom moved, in the dielectric-dependent hybrid DD-r²SCANH, which here is r²SCAN with 36.2% exact exchange at every range."], "structure": {"cell": {"a": 6.891, "b": 4.99, "c": 12.508, "beta": 92.81}, "sites": [["K", "2e", 0, 0.2012, 0.25], ["Zn", "4g", 0.208, 0.337, 0.5601], ["Zn", "4g", 0.4881, 0.1515, 0.1231], ["B", "2f", 0.5, 0.6557, 0.25], ["B", "4g", 0.1868, 0.1507, 0.9502], ["O", "2f", 0.5, 0.3793, 0.25], ["O", "4g", 0.039, 0.2497, 0.8882], ["O", "4g", 0.2576, 0.1091, 0.4337], ["O", "4g", 0.2742, 0.2943, 0.0347], ["O", "4g", 0.4072, 0.2066, 0.6674]], "relaxed_in": "r²SCAN", "starting_structure": "a measured one from the Crystallography Open Database"}, "values": {"band_gap_by_DD-r²SCANH_in_eV": 6.87, "excess_of_the_least_direct_gap_over_the_band_gap_by_DD-r²SCANH_in_eV": 0.03, "electronic_permittivity_by_r²SCAN": 2.76}, "notes_on_the_results": {"notes": ["That share is the inverse of the electronic permittivity, which by perturbation theory in r²SCAN is 2.76, the mean of the principal values 2.58, 2.85 and 2.86.", "Band gap in DD-r²SCANH, with spin–orbit coupling: 6.87 eV, indirect, from the zone-boundary point k = (0.5, 0.5, 0) to Γ. The least direct gap is 6.90 eV, at Γ. Without the coupling the band gap is the same. The change that the coupling makes was found on a coarser k-mesh. Here k is in the reciprocal axes of the conventional cell."]}, "run_times": {"this_calculation": ["r²SCAN DFPT permittivity and Born charges with their ground state (34 atoms, 24 k-points, further k-points of its own for the field's response): 19 s on 16 vCPUs (AMD EPYC).", "r²SCAN-based global hybrid single point with band energies, 2 runs (34 atoms): 3.1 min (8 k-points, bands at 4 k-points) and 6.1 min (18 k-points, bands at 6 k-points) on 16 vCPUs (Intel Xeon).", "r²SCAN+SOC single point with band energies (34 atoms, 18 k-points, with a search for the band edges over many further k-points): 19 s on 16 vCPUs (AMD EPYC).", "r²SCAN-based global hybrid+SOC single point with band energies (34 atoms, 8 k-points, bands at 1 k-point): 6.8 min on 32 vCPUs (Intel Xeon).", "Together these used 6.2 vCPU-hours."]}}